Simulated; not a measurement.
{"material": "P-6m2 WN(10-10) on I4/mmm TaNi₂(112)", "family": "joints between two conductors", "design": {"substrate": "TaNi2", "film": "WN", "fit": 1}, "method": "One abrupt interface between two stoichiometric slabs in vacuum, at 0 K, with the film strained to the substrate. Indices are on the axes of each space group's standard setting. Each crystal was relaxed beforehand in r²SCAN+rVV10 in VASP. The learned potential PET-MAD ranked its faces and endings, and with D3 chose the arrangement, and but for magnetic metals and some other magnets set the film's thinning and inner displacements and each slab's far face, which DFT holds as they are. r²SCAN+rVV10 in our DFT code (PAW, 480 eV, dipole correction) relaxed up to 6 Å on each side of the interface, and the same atoms of each slab alone, for up to three pairs of endings. The values are those of the pair with the highest work of separation less the cost of its two cuts, which is the potential's less what the bare slabs gain in DFT.", "check_against_measurements": {"summary": "The works were compared with published values for 30 pairs. The 6 pairs of solid elements, whose values rest on estimated surface energies, were 0.27 J/m² off (root mean square), but the 24 of a metal on a carbide, nitride or boride, mostly measured as liquid drops and then raised by 28% (the median by which the solid metals' calculated surface energies exceed their liquids' measured surface tensions), were 1.3 J/m² too high on average, and their differences hardly beat predicting none (1.15 against 1.26 J/m²). The work functions of 41 faces, nearly all of elements, were 0.31 eV off, and 0.11 eV too low on average. Works between other compounds, and the distance, are unchecked. About a fifth of the library was added after this comparison: most of its magnets, ordered alloys and semimetals, every crystal of over 24 atoms, and those with Pr, Nd or a noble gas.", "properties": {"work of separation": {"bar": "missed, with an error in a change of 1.18 J/m², against a bar of 0.45 and 1.44 for predicting no change", "least_change_taken_as_resolved": "1.45 J/m²"}, "contact potential": {"bar": "missed, with an error in a change of 0.41 eV, against a bar of 0.30 and 0.82 for predicting no change", "least_change_taken_as_resolved": "0.45 eV"}}}, "warnings": ["Nothing tests how far the two crystals would react in time, or whether this interface could be grown. Other faces, endings or oxygen contents can give very different values."], "substrate": {"formula": "TaNi2", "space_group": "I4/mmm", "lattice_lengths_A": [3.135, 3.135, 7.807], "face": "(112)", "cells_in_the_ending": 1, "outer_planes_before_relaxing": "Ni, Ta at 0.6 Å, Ni at 1.3 Å, Ni at 1.9 Å", "on_the_relaxed_bare_face": "each element's outermost atom lies at a depth of 0.0 Å for Ni and 0.4 Å for Ta", "bare_work_function_eV": 3.87}, "film": {"formula": "WN", "space_group": "P-6m2", "lattice_lengths_A": [2.845, 2.845, 2.888], "face": "(10-10)", "cells_in_the_ending": 1, "outer_planes_before_relaxing": "N, W at 0.8 Å, N at 2.5 Å", "on_the_relaxed_bare_face": "each element's outermost atom lies at a depth of 0.0 Å for N and 0.7 Å for W", "note": "The lattice lengths are the unstrained crystal's, and the bare levels the strained film's.", "bare_work_function_eV": 5.04}, "fit": "5 cells of WN(10-10) on 2 of TaNi₂(112), with [1-21-6] along [3-1-1], in 39.8 Å² and 86 atoms; the film is strained by −1.1% and −2.0% in the plane and +1.6% along its normal", "values": {"work_of_separation_J_per_m2": 3.16, "shortest_distance_across_A": 1.9, "contact_potential_eV": 1.17}, "standard_errors": {}, "definitions": {"work_of_separation_J_per_m2": "The energy to part the interface into two relaxed slabs, with the film still strained.", "shortest_distance_across_A": "The shortest distance between an atom of the substrate and one of the film.", "contact_potential_eV": "The film's work function less the substrate's, on the bare faces that join."}, "search": ["the learned potential PET-MAD, with D3's dispersion, relaxed 30 placings of 3 pairs of endings, and has a work of separation of 3.02 J/m² for this one", "TaNi₂ ends, before relaxing and in one cell of its face, in Ni, Ta at 0.6 Å, Ni at 1.3 Å, Ni at 1.9 Å", "WN ends, before relaxing and in one cell of its face, in N, W at 0.8 Å, N at 2.5 Å"], "other_endings": ["in the same DFT with TaNi₂ ending in Ta, Ni at 0.6 Å, Ni at 1.3 Å, Ta at 1.9 Å, which ranks 0.44 J/m² behind: contact potential +1.61 eV and work of separation 2.99 J/m², with a bare work function of 3.43 eV for TaNi₂ and N–Ni nearest across (its joined cell's furthest atom, of Ni, moved 0.50 Å)", "in the same DFT with TaNi₂ ending in Ni, Ni at 0.6 Å, Ta at 1.3 Å, Ni at 1.9 Å, which ranks 0.48 J/m² behind: contact potential +0.56 eV and work of separation 2.97 J/m², with a bare work function of 4.48 eV for TaNi₂ and N–Ni nearest across (its joined cell's furthest atom, of Ni, moved 0.44 Å)"], "bonding": "shortest distance across 1.90 Å (N–Ni, the film's atom first); contacts within 1.17 times their covalent radii and 0.7 Å of both atoms' shortest: N–Ni 7.5 per nm² at 1.90–2.11 Å, N–Ta 10.1 per nm² at 2.15–2.50 Å, W–Ni 2.5 per nm² at 2.58 Å", "structure": {"cell_A": [[4.433, 4.489, 0.0], [-4.433, 4.489, 0.0], [0.0, 0.0, 35.84]], "symbols": "Ni Ta Ni Ni Ta Ni Ni Ta Ni Ni Ta Ni Ni Ta Ni Ni Ta Ni Ni Ta Ni Ni Ta Ni Ni Ta Ni Ni Ta Ni Ni Ta Ni Ni Ta Ni W N W N W N W N W N W N W N W N W N W N W N W N W N W N W N W N W N W N W N W N W N W N W N W N W N", "substrate_atoms": 36, "positions_from_the_learned_potential_A": [[-0.01, 4.21, 6.58], [-2.22, 5.51, 7.01], [-0.01, 6.53, 7.71], [2.21, 3.3, 8.11], [-0.0, 4.34, 8.93], [-2.22, 5.56, 9.45], [-0.0, 2.11, 10.25], [2.22, 3.29, 10.82], [-0.0, 8.87, 11.5], [-2.21, 5.59, 12.01], [0.0, 2.16, 12.8], [2.22, 3.38, 13.25], [0.0, 4.37, 14.15], [-2.21, 5.62, 14.62], [0.02, 6.62, 15.46], [2.23, 3.42, 15.74], [-0.04, 8.89, 16.73], [-2.33, 5.64, 17.07], [-0.01, 8.7, 6.58], [2.21, 5.51, 7.01], [-0.01, 2.04, 7.71], [-2.22, 3.3, 8.11], [-0.0, 8.82, 8.93], [2.21, 5.56, 9.45], [-0.0, 6.6, 10.25], [-2.22, 3.29, 10.82], [-0.0, 4.39, 11.5], [2.22, 5.59, 12.01], [0.0, 6.65, 12.8], [-2.21, 3.38, 13.26], [-0.0, 8.85, 14.16], [2.23, 5.61, 14.62], [0.0, 2.17, 15.46], [-2.23, 3.46, 15.74], [0.03, 4.44, 16.75], [2.17, 5.83, 17.04], [0.54, 5.96, 29.26], [-1.24, 5.06, 28.52], [-0.79, 6.41, 26.85], [-2.57, 5.51, 25.99], [0.54, 5.96, 24.34], [-1.23, 5.06, 23.49], [-0.79, 6.42, 21.82], [-2.55, 5.51, 21.0], [0.56, 5.95, 19.37], [-1.15, 5.03, 18.54], [-0.35, 3.26, 29.26], [-2.12, 2.36, 28.52], [-1.68, 3.71, 26.85], [0.98, 7.31, 25.99], [-0.35, 3.26, 24.34], [-2.12, 2.36, 23.49], [-1.66, 3.71, 21.86], [0.99, 7.32, 21.04], [-0.35, 3.23, 19.41], [-2.1, 2.35, 18.66], [3.2, 5.06, 29.26], [1.42, 4.16, 28.52], [1.87, 5.51, 26.85], [0.09, 4.61, 25.99], [3.2, 5.06, 24.34], [1.42, 4.16, 23.49], [1.86, 5.52, 21.86], [0.09, 4.62, 21.03], [3.19, 5.05, 19.37], [1.34, 4.12, 18.58], [2.31, 2.36, 29.26], [0.54, 1.47, 28.52], [0.98, 2.82, 26.85], [-0.79, 1.92, 25.99], [2.31, 2.36, 24.34], [0.54, 1.47, 23.49], [0.99, 2.81, 21.83], [-0.79, 1.87, 21.05], [2.32, 2.37, 19.34], [0.55, 1.39, 18.56], [-3.01, 4.16, 29.26], [-0.35, 7.75, 28.52], [0.09, 0.12, 26.85], [2.75, 3.71, 25.99], [-3.01, 4.16, 24.34], [-0.35, 7.75, 23.49], [0.11, 0.12, 21.86], [2.76, 3.74, 21.02], [-2.99, 4.15, 19.37], [-0.33, 7.8, 18.57]], "relaxed_positions_A": [[-0.01, 4.21, 6.58], [-2.22, 5.51, 7.01], [-0.01, 6.53, 7.71], [2.21, 3.3, 8.11], [-0.0, 4.34, 8.93], [-2.22, 5.56, 9.45], [-0.0, 2.11, 10.25], [2.22, 3.29, 10.82], [-0.0, 8.87, 11.5], [-2.21, 5.58, 12.03], [0.01, 2.16, 12.81], [2.22, 3.36, 13.28], [0.0, 4.37, 14.16], [-2.2, 5.6, 14.64], [0.02, 6.63, 15.44], [2.22, 3.4, 15.75], [-0.07, 8.83, 16.73], [-2.39, 5.64, 17.12], [-0.01, 8.7, 6.58], [2.21, 5.51, 7.01], [-0.01, 2.04, 7.71], [-2.22, 3.3, 8.11], [-0.0, 8.82, 8.93], [2.21, 5.56, 9.45], [-0.0, 6.6, 10.25], [-2.22, 3.29, 10.82], [-0.0, 4.39, 11.5], [2.22, 5.58, 12.02], [0.0, 6.65, 12.8], [-2.22, 3.36, 13.28], [-0.0, 8.86, 14.15], [2.23, 5.6, 14.61], [0.02, 2.14, 15.48], [-2.21, 3.45, 15.77], [0.04, 4.42, 16.78], [2.16, 5.85, 17.06], [0.55, 5.94, 29.28], [-1.23, 5.05, 28.54], [-0.79, 6.4, 26.88], [-2.56, 5.5, 26.01], [0.55, 5.94, 24.37], [-1.23, 5.05, 23.52], [-0.79, 6.41, 21.83], [-2.54, 5.5, 21.04], [0.57, 5.94, 19.38], [-1.15, 5.03, 18.54], [-0.34, 3.25, 29.28], [-2.11, 2.35, 28.54], [-1.67, 3.7, 26.88], [0.99, 7.29, 26.01], [-0.34, 3.25, 24.37], [-2.11, 2.35, 23.52], [-1.66, 3.7, 21.88], [0.99, 7.32, 21.07], [-0.36, 3.23, 19.45], [-2.1, 2.38, 18.65], [3.21, 5.05, 29.28], [1.43, 4.15, 28.54], [1.87, 5.5, 26.88], [0.1, 4.6, 26.01], [3.21, 5.05, 24.37], [1.43, 4.15, 23.52], [1.86, 5.51, 21.88], [0.09, 4.61, 21.07], [3.2, 5.04, 19.38], [1.31, 4.09, 18.6], [2.32, 2.35, 29.28], [0.55, 1.46, 28.54], [0.99, 2.8, 26.88], [-0.78, 1.91, 26.01], [2.32, 2.35, 24.37], [0.55, 1.45, 23.52], [1.0, 2.8, 21.85], [-0.79, 1.86, 21.08], [2.31, 2.36, 19.39], [0.56, 1.39, 18.59], [-3.0, 4.15, 29.28], [-0.34, 7.74, 28.54], [0.1, 0.11, 26.88], [2.76, 3.7, 26.01], [-3.0, 4.15, 24.37], [-0.34, 7.74, 23.52], [0.11, 0.11, 21.88], [2.76, 3.74, 21.05], [-2.99, 4.14, 19.39], [-0.33, 7.78, 18.59]], "largest_force_eV_per_A": 0.024}, "run_times": ["structure search with the learned potential PET-MAD and D3 (86 atoms): 115 s on 16 vCPUs (Intel Xeon).", "r²SCAN+rVV10 relaxation of a slab in our DFT code, 7 runs (36 to 86 atoms): 45 to 485 s each on 16 vCPUs (AMD EPYC, Intel Xeon).", "r²SCAN+rVV10 single point of a slab in our DFT code, 7 runs (36 to 86 atoms): 30 to 232 s each on 16 vCPUs (AMD EPYC, Intel Xeon)."]}